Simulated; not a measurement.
{"formula": "Y3MgAlS7", "space_group": "P6_3", "property": "electronic permittivity and Born charges", "method": {"name": "HSE06 perturbation theory, with the ions held, on the structure from r²SCAN", "program": "dft", "known_error": "In our tests of HSE06 on 19 crystals without moments, the electronic permittivity was typically 2% from the measured one, and at worst 35% too low."}, "notes": ["The indices and the reflectance, at normal incidence, hold well below the gap and above the vibrations, and the polarisability is by Clausius and Mossotti's relation.", "Tensors have x along a and y in the plane of a and b, and a Born tensor is that of the atom at its site's listed position, with a row for each direction of the field. An element's sites are numbered in the structure's order.", "The structure's stability wasn't tested in HSE06.", "The remaining notes are on the crystal's structure and ground state.", "The gap in r²SCAN is typically 20 to 30% too narrow, by our tests."], "structure": {"cell": {"a": 9.7, "c": 6.163}, "sites": [["Y", "6c", 0.1521, 0.3811, 0], ["Mg", "2a", 0, 0, 0.3305], ["Al", "2b", "1/3", "2/3", 0.4237], ["S", "2b", "1/3", "2/3", 0.7867], ["S", "6c", 0.0937, 0.5734, 0.2677], ["S", "6c", 0.1054, 0.2428, 0.5907]], "relaxed_in": "r²SCAN", "starting_structure": "a guess, made by putting other elements into another crystal's structure, and relaxing or resizing it with learned potentials"}, "values": {"electronic_permittivity": 5.85, "refractive_index": 2.42, "principal_refractive_indices": [2.418, 2.418, 2.419], "birefringence": 0.0, "reflectance_below_the_gap": 0.172, "electronic_polarisability_Å3_per_formula_unit": 37.0, "electronic_permittivity_tensor": [[5.85, 0, 0], [0, 5.85, 0], [0, 0, 5.85]], "born_charges_e": [{"site": "Y", "mean": 3.93, "tensor": [[3.57, -0.06, 0.17], [0.02, 4.51, 0.45], [0.18, 0.06, 3.72]]}, {"site": "Mg", "mean": 2.06, "tensor": [[1.93, 0, 0], [0, 1.93, 0], [0, 0, 2.33]]}, {"site": "Al", "mean": 2.61, "tensor": [[2.39, 0.04, 0], [-0.04, 2.39, 0], [0, 0, 3.04]]}, {"site": "S1", "mean": -2.28, "tensor": [[-2.1, -0.04, 0], [0.04, -2.1, 0], [0, 0, -2.64]]}, {"site": "S2", "mean": -2.24, "tensor": [[-2.45, 0.15, 0.22], [0.15, -2.24, -0.11], [0.37, -0.12, -2.02]]}, {"site": "S3", "mean": -2.49, "tensor": [[-2.73, -0.05, 0.17], [-0.13, -2.13, -0.46], [0.12, -0.3, -2.61]]}]}, "ground_state": {"method": "r²SCAN", "program": "dft", "energy_above_hull_meV_per_atom": 18, "magnetic_order": "none"}, "run_times": {"this_property": ["HSE06 single point (24 atoms, 12 k-points): 23 s on 16 vCPUs (AMD EPYC).", "HSE06 DFPT permittivity and Born charges with their ground state (24 atoms, 12 k-points, further k-points of its own for the field's response): 2.5 min on 32 vCPUs (Intel Xeon).", "Together these used 86 vCPU-minutes."]}}